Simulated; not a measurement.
{"formula": "Rb2(PF6)F2", "space_group": "C2/m", "property": "effective masses", "method": {"name": "r²SCAN without spin–orbit coupling or phonons, as the bare bands' conductivity masses, averaged over each edge's carriers at 300 K", "program": "The DFT code and BoltzTraP2 26.3.1"}, "notes": ["A carrier's mass is the harmonic mean over directions.", "The distance to the next band is the least at one k-point, among the states within 0.1 eV of the edge.", "A density-of-states mass is that of one band with both spins which would hold as many carriers.", "The moments are held in their order, which a real crystal may have lost at 300 K. Another order, even of nearly the same energy, can halve or double a heavy mass.", "Values are capped at 50 mₑ. A heavier mass is only rough, and the interpolation's noise can make it far too light.", "Coordinates of k are in the reciprocal axes of the conventional cell.", "The remaining notes are on the crystal's structure and ground state.", "Where the moments lie on non-metals, the gap in r²SCAN can be far narrower than a hybrid functional's.", "r²SCAN can choose the wrong magnetic order, or give one to a crystal that really has none."], "caution": "Some of these results are doubtful; see the notes after them.", "structure": {"cell": {"a": 10.668, "b": 7.884, "c": 4.865, "beta": 103.92}, "sites": [["Rb", "4i", 0.3209, 0, 0.5604], ["P", "2a", 0, 0, 0], ["F", "4i", 0.1081, 0, 0.8183], ["F", "4i", 0.4353, 0, 0.1153], ["F", "8j", 0.0804, 0.145, 0.2055]], "relaxed_in": "r²SCAN", "starting_structure": "a calculated one from the Alexandria database"}, "values": {"electron_mass_mₑ": "over 50", "electron_masses_by_direction_mₑ": {"along c": "over 50", "normal to the bc plane": "over 50", "along b": "over 50"}, "electron_density_of_states_mass_mₑ": 24, "effective_density_of_conduction_states_at_300_K_per_cm3": 3e+21, "conduction_bottom_at": "zone-boundary point k = (1, 0, −0.5)", "distance_to_the_next_conduction_band_of_its_spin_eV": 4.6, "distance_to_the_conduction_bottom_of_the_other_spin_eV": 4.62, "hole_mass_mₑ": "over 50", "hole_masses_by_direction_mₑ": {"along c": 39, "normal to the bc plane": "over 50", "along b": "over 50"}, "hole_density_of_states_mass_mₑ": 21, "effective_density_of_valence_states_at_300_K_per_cm3": 2.4e+21, "valence_top_at": "zone-boundary point k = (1, 0, 0)", "distance_to_the_next_valence_band_of_its_spin_eV": 0.23, "distance_to_the_valence_top_of_the_other_spin_eV": 0.48}, "ground_state": {"method": "r²SCAN", "program": "dft", "energy_above_hull_meV_per_atom": 62, "magnetic_order": "ferromagnetic", "kind_of_order_is_decided_in_this_method": false}, "notes_on_the_results": {"notes": ["Electrons, whose edge lies at the zone-boundary point k = (1, 0, −0.5): 74 mₑ along c, 1900 normal to the bc plane and 4000 along b, with a harmonic mean of 210. Their density-of-states mass, that of one band with both spins which would hold as many carriers as all their valleys do, is 24.2 mₑ. At the edge's own wavevector, the next band of its spin lies 6.40 eV higher. Among the states within 0.1 eV of the edge, that vertical distance falls to about 4.60 eV. The other spin's edge lies about 4.62 eV higher.", "Holes, whose edge lies at the zone-boundary point k = (1, 0, 0): 38.8 mₑ along c, 3900 normal to the bc plane and 6300 along b, with a harmonic mean of 110. Their density-of-states mass, that of one band with both spins which would hold as many carriers as all their valleys do, is 21.1 mₑ. At the edge's own wavevector, the next band of its spin lies 0.31 eV lower. Among the states within 0.1 eV of the edge, that vertical distance falls to about 0.23 eV. The other spin's edge lies about 0.48 eV lower.", "The gap of these bands, 2.37 eV, is well under HSE06's, 4.34, so their edges may be other states than the real ones, or have other shapes.", "The remaining notes are on the crystal's structure and ground state.", "The magnetic order is undecided, since the lowest states are too close to rank with confidence."], "on_the_method": {"known_error": "We have no test on magnets or on bands as narrow as its electrons' and holes', whose masses depend strongly on the functional, and whose real carriers often hop as small polarons."}}, "run_times": {"this_property": ["r²SCAN single point with band energies, 5 runs (11 atoms, 256 k-points, spin-polarised): from 13 s (bands at 40 k-points) to 40 s (bands at 320 k-points) on 16 vCPUs (Intel Xeon), summing to 1.9 min.", "BoltzTraP2, band interpolation and Boltzmann transport (11 atoms, 4 bands, 84 irreducible k-points): 3 s on 4 vCPUs (AMD EPYC).", "Together these used 30 vCPU-minutes."]}}